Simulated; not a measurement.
{"formula": "Sr2MgAu4Ge3", "space_group": "P-4m2", "property": "Mössbauer parameters", "of": {"nucleus": "197Au"}, "method": {"name": "r²SCAN", "program": "dft", "known_error": "Those of linear gold(I) were 11 to 38% too small, and those of square-planar gold(III) up to 1.9 mm/s off, most of all where the measured one is near zero."}, "notes": ["Spin–orbit coupling is left out, which can move the gradients at and beside Au. In our tests it moved some heavy elements' by next to nothing, and Bi's in Bi₂Se₃ by over half.", "The line was fitted to shifts from −1.47 to +2.45 mm/s, so one outside that range may be further off."], "caution": "Some of these results are doubtful; see the notes after them.", "values": {"sites": {"Au1": {"isomer_shift_mm_per_s": null, "quadrupole_splitting_mm_per_s": -0.37, "Vzz_1e21_V_per_m2": -3.45, "asymmetry": 0, "Vzz_axis": "along c"}, "Au2": {"isomer_shift_mm_per_s": null, "quadrupole_splitting_mm_per_s": -0.19, "Vzz_1e21_V_per_m2": -1.81, "asymmetry": 0, "Vzz_axis": "along c"}, "Au3": {"isomer_shift_mm_per_s": null, "quadrupole_splitting_mm_per_s": 2.38, "Vzz_1e21_V_per_m2": 22.3, "asymmetry": 0.12, "Vzz_axis": "at right angles to c"}}}, "structure": {"cell": {"a": 4.456, "c": 10.938}, "sites": [["Sr", "2g", 0, 0.5, 0.2615], ["Mg", "1a", 0, 0, 0], ["Au", "1c", 0.5, 0.5, 0.5], ["Au", "1d", 0, 0, 0.5], ["Au", "2g", 0, 0.5, 0.8637], ["Ge", "1b", 0.5, 0.5, 0], ["Ge", "2g", 0, 0.5, 0.6307]], "relaxed_in": "r²SCAN", "starting_structure": "a calculated one from the Alexandria database"}, "ground_state": {"method": "r²SCAN", "program": "dft", "energy_above_hull_meV_per_atom": 26, "magnetic_order": "none"}, "notes_on_the_results": {"notes": ["The parameters are for atoms at rest. Velocities are for the γ ray of 77.3 keV. The splitting has the sign of eQVzz, for the ground level's tabulated quadrupole moment Q of +547 mb (Stone, IAEA, INDC(NDS)-0833, 2021). A site's number counts its element's sites in the structure's order.", "At Au1 the isomer shift comes out as +2.38 mm/s.", "At Au1, a coarser mesh of k-points changes the quadrupole splitting by 0.02 mm/s.", "At Au2 the isomer shift comes out as +2.31 mm/s.", "At Au2, a coarser mesh of k-points changes the quadrupole splitting by 0.01 mm/s.", "At Au3 the isomer shift comes out as +4.70 mm/s.", "By Löwdin's projections in the DFT code, Au1's d orbitals hold 9.61 electrons, and dxy + dx²−y² − (dxz + dyz)/2 − dz² is +0.02, with z along the axis of Vzz; Au2's d orbitals hold 9.61 electrons, and dxy + dx²−y² − (dxz + dyz)/2 − dz² is +0.02, with z along the axis of Vzz; Au3's d orbitals hold 9.64 electrons, and dxy + dx²−y² − (dxz + dyz)/2 − dz² is −0.04, with z along the axis of Vzz. These counts move charge from anions to cations, so they compare only between sites with like neighbours, and to about 0.03 electron. A positive imbalance makes Vzz more positive, but uneven p orbitals, which aren't counted, often outweigh it.", "The isomer shift is against a source in Pt, from the density at the nucleus by a straight line that is fitted to the measured shifts of 12 sites. It misses those by nearly a fifth of their range, so the shift isn't given as a value."]}, "run_times": {"this_property": ["r²SCAN single point with electric field gradients (10 atoms, 1,960 k-points): 1.7 min on 4 vCPUs (Intel Xeon).", "r²SCAN single point with electric field gradients on a coarser k-mesh as a check (10 atoms, 784 k-points): 2.3 min on 4 vCPUs (Intel Xeon).", "r²SCAN single point (10 atoms, 384 k-points): 37 s on 4 vCPUs (AMD EPYC).", "Together these used 18 vCPU-minutes."]}}